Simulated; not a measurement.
{"material": "WSSe (Se–W–S from the bottom) on WSSe (S–W–Se from the bottom), parallel, with added electrons or holes", "series": ["WSSe (Se–W–S from the bottom) on WSSe (S–W–Se from the bottom), parallel: the density of added electrons changes"], "method": "Plane-wave PAW DFT in VASP, for free-standing layers, in r²SCAN+rVV10, rev-vdW-DF2, rev-vdW-DF2 with spin–orbit coupling and LDA at 380 eV and 27×27 k-points. Each method's structures were relaxed with no field or carriers, and their atoms are held, so only the electrons respond. Electrons are added, or for a negative density taken away, with Fermi–Dirac fillings at 300 K and a truncated Coulomb interaction. So their field is the same on both sides, as between two distant, equal gates. A point is null where that field would pull the electrons out into the vacuum. Energies are the electrons' free energies. There is no magnetism, and spin–orbit coupling only where it's named, though it can decide which valleys the carriers fill. VASP's BRMIX warning comes at the first mixing, since the runs start from neutral atoms. With added electrons, the band edge is also sought between the k-points, every 0.02 Å⁻¹ along the lines of symmetry. Each layer's type of structure is assumed, and it may never have been made in that form. The FFT grids are set by hand, so that compared runs share them, and VASP warns wherever one is under its accurate size.", "definitions": "A stacking's letters are its planes' sites from the bottom, with capitals for the anions and a space between layers. Two layers are parallel if the sites run the same way from the first plane of each to its second. In the eclipsed stacking the facing anions lie over each other, and the hollow ones are a third and two thirds of the cell's long diagonal from it. The bridge lies midway between the hollows. The second hollow is the first's mirror image, with the opposite steps. The potential's step is the electrostatic potential in the vacuum above less that below, and so is positive where the dipole points up. With carriers, each side's sloping potential is carried on to the plane midway between the outermost atoms. Each list runs over the stated points.", "known_errors": ["Against measurements, r²SCAN+rVV10's mean absolute error, as a share of their mean, is 38% for the steps of MoS₂'s and WSe₂'s bilayers with up to 5×10¹² carriers/cm² (Deb et al., arXiv:2206.12215; 9 values, mostly too high; 82% in changes between like cases, with 8 of 13 the right way; mark missed). The marks are our own, and were set beforehand. In rev-vdW-DF2 with spin–orbit coupling the error is 52%, with 13 of those changes the right way. Those devices had one gate, where this calculation has two, and their authors warn that the probe underestimates the step under a gate.", "With the atoms held, the lattice's own response is missing."], "added_electrons_1e13_per_cm2": [-3, -1, -0.3, 0, 0.3, 1, 3], "first hollow (AbA BcB)": {"potential's_step_mV": {"r²SCAN+rVV10": [-15.6, -26.1, -32.2, -35.5, -31.3, -23.4, -9.2], "LDA": [-27.4, -40.2, -46.2, -49.1, -45.8, -38.8, -22.6]}, "carriers'_share_on_each_layer_from_the_bottom": {"r²SCAN+rVV10": [[0.47, 0.53], [0.46, 0.54], [0.45, 0.55], null, [0.57, 0.43], [0.56, 0.44], [0.54, 0.46]], "LDA": [[0.46, 0.54], [0.45, 0.55], [0.45, 0.55], null, [0.57, 0.43], [0.57, 0.43], [0.56, 0.44]]}, "Fermi_level_over_the_carriers'_band_edge_meV": {"r²SCAN+rVV10": [-53.0, -1.0, 37.0, null, -70.0, -37.0, -2.0], "LDA": [-48.0, 2.0, 40.0, null, -67.0, -33.0, 2.0]}}, "energies_meV_per_cell": {"the bridge over the first hollow (AbA BcB)": {"r²SCAN+rVV10": [13.0, 12.84, 12.73, 12.68, 12.67, 12.64, 12.45], "LDA": [16.88, 16.43, 16.2, 16.08, 16.07, 16.03, 15.77]}}, "r²SCAN+rVV10_structure_of_the_first_hollow": {"cell_A": [[2.803, -1.6183, 0.0], [2.803, 1.6183, 0.0], [0.0, 0.0, 24.0]], "fractional_positions": {"S": "0.0000 0.0000 0.2958; 0.3333 0.3333 0.7042", "W": "0.3333 0.3333 0.3596; 0.6667 0.6667 0.6403", "Se": "0.0000 0.0000 0.4305; 0.3333 0.3333 0.5695"}}, "run_times": ["r²SCAN+rVV10 relaxation in VASP, 3 runs (3 to 6 atoms): 95 to 297 s each on 8 vCPUs (AMD EPYC).", "r²SCAN+rVV10 relaxation in VASP (6 atoms): 309 s on 16 vCPUs (AMD EPYC).", "r²SCAN+rVV10 single point with carriers in VASP, 11 runs (6 atoms): 74 to 305 s each on 32 vCPUs (AMD EPYC, Intel Xeon).", "r²SCAN+rVV10 single point and bands with carriers in VASP, 3 runs (6 atoms): 130 to 195 s each on 32 vCPUs (AMD EPYC, Intel Xeon).", "rev-vdW-DF2 relaxation in VASP, 3 runs (3 to 6 atoms): 100 to 234 s each on 8 vCPUs (AMD EPYC).", "rev-vdW-DF2 single point with carriers in VASP, 4 runs (6 atoms): 63 to 411 s each on 16 vCPUs (AMD EPYC, Intel Xeon).", "rev-vdW-DF2 single point and bands with carriers in VASP, 3 runs (6 atoms): 124 to 150 s each on 16 vCPUs (AMD EPYC).", "rev-vdW-DF2 single point with carriers in VASP, 7 runs (6 atoms): 67 to 138 s each on 32 vCPUs (AMD EPYC, Intel Xeon).", "rev-vdW-DF2 single point with carriers and spin–orbit coupling in VASP, 11 runs (6 atoms): 341 to 1,284 s each on 32 vCPUs (AMD EPYC, Intel Xeon).", "rev-vdW-DF2 single point and bands with carriers and spin–orbit coupling in VASP, 3 runs (6 atoms): 383 to 511 s each on 32 vCPUs (AMD EPYC, Intel Xeon).", "LDA relaxation in VASP, 3 runs (3 to 6 atoms): 36 to 217 s each on 8 vCPUs (AMD EPYC).", "LDA single point with carriers in VASP, 4 runs (6 atoms): 47 to 66 s each on 16 vCPUs (AMD EPYC, Intel Xeon).", "LDA single point and bands with carriers in VASP, 3 runs (6 atoms): 93 to 130 s each on 16 vCPUs (AMD EPYC, Intel Xeon).", "LDA single point with carriers in VASP, 7 runs (6 atoms): 57 to 126 s each on 32 vCPUs (AMD EPYC, Intel Xeon)."]}